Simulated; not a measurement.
{"formula": "Mg4CdIn3", "space_group": "P4/mmm", "property": "electric field gradients and quadrupole couplings", "method": {"name": "r²SCAN", "program": "dft", "known_error": "In our tests on 74 crystals, 83 quadrupole couplings of various elements lay typically 10% from the measured ones, and within 25% four times in five, though small ones can be far off."}, "notes": ["The gradients are for atoms at rest. Vzz is the tensor's principal value of largest size. A coupling is the size of eQVzz/h, for the isotope's tabulated quadrupole moment Q (Stone, IAEA, INDC(NDS)-0833, 2021). A site's number counts its element's sites in the structure's order.", "Spin–orbit coupling is left out, which can move the gradients at and beside In. In our tests it moved some heavy elements' by next to nothing, and Bi's in Bi₂Se₃ by over half."], "caution": "Some of these results are doubtful; see the notes after them.", "values": {"sites": {"Mg1": {"Vzz_1e21_V_per_m2": 0.14, "asymmetry": 0.0, "isotope": "25Mg", "quadrupole_coupling_size_MHz": 0.694, "highest_NQR_line_MHz": 0.208}, "Mg2": {"Vzz_1e21_V_per_m2": 0.14, "asymmetry": 0.0, "isotope": "25Mg", "quadrupole_coupling_size_MHz": 0.661, "highest_NQR_line_MHz": 0.198}, "Cd": {"Vzz_1e21_V_per_m2": -1.38, "asymmetry": 0.0}, "In1": {"Vzz_1e21_V_per_m2": -4.25, "asymmetry": 0.0, "Vzz_axis": "along c", "isotope": "115In", "quadrupole_coupling_size_MHz": 79.3, "highest_NQR_line_MHz": 13.2}, "In2": {"Vzz_1e21_V_per_m2": -3.79, "asymmetry": 0.0, "Vzz_axis": "along c", "isotope": "115In", "quadrupole_coupling_size_MHz": 70.7, "highest_NQR_line_MHz": 11.8}}}, "structure": {"cell": {"a": 3.212, "c": 17.309}, "sites": [["Mg", "2g", 0, 0, 0.1185], ["Mg", "2g", 0, 0, 0.3733], ["Cd", "1c", 0.5, 0.5, 0], ["In", "1d", 0.5, 0.5, 0.5], ["In", "2h", 0.5, 0.5, 0.2465]], "relaxed_in": "r²SCAN", "starting_structure": "a calculated one from the Alexandria database"}, "ground_state": {"method": "r²SCAN", "program": "dft", "energy_above_hull_meV_per_atom": 5, "magnetic_order": "none"}, "notes_on_the_results": {"notes": ["At In2, a coarser mesh of k-points changes the gradient by 5%.", "By Löwdin's projections, In1's p orbital along the axis of Vzz holds 1.13 electrons, and the two across it 0.83 each on average; In2's p orbital along the axis of Vzz holds 1.17 electrons, and the two across it 0.84 each on average. These counts move charge from anions to cations, so they compare only between sites with like neighbours, and to about 0.03 electron. In our tests such counts followed large changes of a gradient, but not always those of about 10%.", "At Mg1, Mg2 and Cd, a coarser mesh of k-points may change the gradient by up to a quarter, or by 0.04 × 10²¹ V/m² where it is small."]}, "run_times": {"this_property": ["r²SCAN single point with electric field gradients (8 atoms, 2,166 k-points): 17 s on 16 vCPUs (Intel Xeon).", "r²SCAN single point with electric field gradients (8 atoms, 1,176 k-points): 21 s on 4 vCPUs (Intel Xeon).", "r²SCAN single point (8 atoms, 484 k-points): 21 s on 4 vCPUs (Intel Xeon).", "Together these used 7.3 vCPU-minutes."]}}